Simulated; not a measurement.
{"formula": "NaCrF4", "space_group": "P2_1/c", "property": "lattice thermal conductivity", "of": {"temperature_K": 600}, "method": {"name": "the phonons' Boltzmann equation with three-phonon, four-phonon and isotope scattering but none by spins, and wave-like tunnelling between branches, on forces from r²SCAN+U", "program": "The DFT code, phono3py 4.13 and FourPhonon 1.3, with our own scripts for the force constants", "known_error": "In our tests near 300 K, some in PBEsol, crystals that were too anharmonic for this method or had imaginary modes came out at 0.3 to 4 times the measured value."}, "notes": ["The forces are those of the antiferromagnetic state that was calculated, at 0 K. Heat that the spins carry is left out, and so is their scattering of phonons. That scattering would lower the lattice's part, above all where the spins are disordered. In our test at 300 K, MnF₂, MnO and MnTe, and NiO and Fe₂O₃ with a U, came out at 0.7 to 1.4 times their measured conductivities, but Cr₂O₃ at 3.4 times.", "An element's sites are numbered in the order in which the structure lists them.", "Wavevectors q are in the reciprocal axes of the conventional cell.", "The remaining notes are on the crystal's structure and ground state.", "In our tests on five chlorides and bromides, the gap in r²SCAN with a U was up to 1.5 eV too narrow. We have tested no fluoride, whose gap may be several eV too narrow.", "r²SCAN+U can choose the wrong magnetic order, or give one to a crystal that really has none."], "caution": "Some of these results are doubtful; see the notes after them.", "structure": {"cell": {"a": 7.785, "b": 5.287, "c": 7.363, "beta": 100.58}, "sites": [["Na", "4e", 0.1404, 0.219, 0.3863], ["Cr", "4e", 0.3316, 0.7408, 0.2011], ["F", "4e", 0.1269, 0.5491, 0.188], ["F", "4e", 0.1966, 0.0225, 0.1226], ["F", "4e", 0.333, 0.6362, 0.95], ["F", "4e", 0.4547, 0.0685, 0.7964]], "relaxed_in": "r²SCAN+U (U = 1 eV on Cr)", "starting_structure": "a measured one from the Crystallography Open Database"}, "values": {"conductivity_W_per_m_K": null}, "ground_state": {"method": "r²SCAN+U", "program": "dft", "energy_above_hull_meV_per_atom": 0, "magnetic_order": "antiferromagnetic"}, "notes_on_the_results": {"notes": ["The conductivity isn't settled, since at 600 K the calculated widths of its phonons are on average 10.1% of their frequencies, and we trust this perturbation theory only up to 8%. Without four-phonon scattering, whose calculated rates are unsure once they are so high, the mean width would be 6.7%. The fitted force constants give no imaginary phonon.", "The solution itself came to 1.39 W/(m K), as a mean over directions. That and the figures below may be far off, and count as no values. In our tests, crystals that were too anharmonic mostly came out at 0.4 to 0.9 times their measured conductivities, but CuI at 4 times. The force constants were fitted to the forces in 70 randomly displaced supercells, with Born charges found by perturbation theory with PBEsol+U, on the crystal as relaxed in that, with a U of 2.8 eV on Cr.", "By direction, the solution came to 1.04 W/(m K) along a, 1.31 along b and 1.83 along c.", "The heat capacity is 3.16 MJ/(m³ K). In displacements as large as classical thermal motion's, the cubic forces are 27% of the harmonic ones. The strongest bonds set that figure, which says little of a loosely held atom. Over all the modes, most of which carry little heat, the phonons' widths are on average 10.1% of their frequencies, and would be 6.7% without four-phonon scattering. Four-phonon collisions make 26% of the scattering of those that carry the heat.", "Half of the heat is carried by phonons below 63 cm⁻¹, and nine tenths below 405, in a spectrum that reaches 663. Half is carried by free paths of over 2.7 nm, in modes that hold 1.0% of the heat capacity. Half is carried by phonons that are faster than 2.7 km/s, and half by those that live longer than 0.98 ps. These medians follow whichever modes still carry the heat, so more scattering can raise them.", "By frequency, in steps of 50 cm⁻¹ from zero, the shares of the heat are 36, 28, 7, 4, 3, 2, 3, 4 and 8%, with 4% above 450. By branch, counted from the lowest at each wavevector, the first 6 carry 20, 20, 17, 4, 2 and 2%, and the other 66 together 36%.", "These are the 8 modes with the largest shares of the heat on this mesh of 225 wavevectors, each with its number of equivalent wavevectors, its frequency, speed and lifetime, and their joint share: branch 1 at q = (0, 0, 1/5), ×2, 23 cm⁻¹, 2.7 km/s, 13 ps, 3.9%; branch 3 at q = (0, 0, 1/5), ×2, 57 cm⁻¹, 5.7 km/s, 2.9 ps, 3.6%; branch 3 at q = (0, 1/9, 0), ×2, 38 cm⁻¹, 5.3 km/s, 3.5 ps, 2.7%; branch 2 at q = (0, 1/9, 1/5), ×4, 41 cm⁻¹, 3.4 km/s, 3.5 ps, 2.5%; branch 2 at q = (1/5, 1/9, 0), ×4, 28 cm⁻¹, 2.8 km/s, 4.5 ps, 2.1%; branch 3 at q = (1/5, 0, −1/5), ×2, 56 cm⁻¹, 5.0 km/s, 2.3 ps, 2.0%; branch 2 at q = (1/5, 0, 0), ×2, 18 cm⁻¹, 2.2 km/s, 10 ps, 1.9%; branch 3 at q = (1/5, 0, 0), ×2, 40 cm⁻¹, 4.3 km/s, 2.7 ps, 1.9%. The modes nearest Γ also stand for the longer waves that the mesh misses, so their shares, and those of the lowest frequencies, depend on the mesh. The four-phonon rates are sampled at random, so the lifetime and share of a mode that is scattered mostly that way can be far off.", "It would be 20% higher without four-phonon scattering, the same with one isotope of each element, and 1% lower by relaxation times, which treat every collision as resisting the flow. Tunnelling between modes gives 52% of it, or 0.72 W/(m K), which is left out of the shares of the heat above. Our own correction for the longest sound waves, which phono3py's mesh samples poorly, gives 7% of the conductivity. In grains of 100 nm, whose walls scatter every phonon, it is 1.35 W/(m K), or 97% as much. That includes 0.72 W/(m K) of tunnelling, which was calculated again with the walls' scattering added to the modes' widths. Of the heat in those grains, tunnelling aside, half is carried below 68 cm⁻¹ and nine tenths below 406, and the lowest three branches carry 53%. With tunnelling, the conductivity within such a grain is 1.01 W/(m K) along a, 1.27 along b and 1.77 along c. Tunnelling isn't calculated again for the mean values without four-phonon scattering and with one isotope of each element, but is held at 0.72 W/(m K).", "By the fitted force constants, the lowest optical mode at Γ is 61 cm⁻¹, with 59% of its kinetic energy on F (32% on F2 and 15% on F1) and 35% on Na; and the lowest mode of the waves that double the cell, at q = (1/2, 0, 0), is 12 cm⁻¹, moving the atoms mostly along b, with 50% of its kinetic energy on F (14% on F2 and 13% on F3), 35% on Cr and 15% on Na. Under 40 cm⁻¹ the fit can be off by tens of cm⁻¹, and can hide a weak instability. A mode can be low because its atoms are heavy, so these shares needn't show which atom is held most loosely.", "At 600 K its phonons are strongly damped. Heat then also shifts their frequencies, which is left out, and can change the value by a third or more.", "In its harmonic spectrum, by frozen waves, a mode at Γ or on the zone's boundary is too soft, beside the calculation's noise, to be sure of its frequency or that it's real.", "The remaining notes are on the crystal's structure and ground state.", "In rougher runs, whose k-points may differ, another magnetic order lies only 2.3 meV per Cr above the one that is given, and has a gap in r²SCAN+U that is about 0.4 eV narrower."]}, "run_times": {"this_property": ["Drawing of randomly displaced supercells: 3 s on 4 vCPUs (Intel Xeon).", "r²SCAN+U single point, 74 runs (spin-polarised): from 14 s (96 atoms, 2 k-points) to 77 s (120 atoms, 2×2×2 k-mesh) on 16 vCPUs (AMD EPYC), summing to 38 min.", "PBEsol+U single point (24 atoms, 32 k-points, spin-polarised): 41 s on 4 vCPUs (Intel Xeon).", "PBEsol+U single point (24 atoms, 120 k-points, spin-polarised): 22 s on 16 vCPUs (AMD EPYC).", "PBEsol+U relaxation (24 atoms, 32 k-points, spin-polarised, 6 steps): 13 s on 16 vCPUs (AMD EPYC).", "PBEsol+U single point with band energies, 3 runs (24 atoms, 120 k-points, spin-polarised): from 23 s (bands at 15 k-points) to 47 s (bands at 134 k-points) on 16 vCPUs (AMD EPYC), summing to 96 s.", "PBEsol+U DFPT permittivity and Born charges with their ground state (24 atoms, 32 k-points, further k-points of its own for the field's response, spin-polarised): 56 s on 16 vCPUs (AMD EPYC).", "phono3py and FourPhonon, phonon Boltzmann transport with three-phonon scattering and randomly sampled four-phonon processes, after a fit of force constants to given forces (24 atoms, 225 three-phonon q-points): 9.8 min on 16 vCPUs (AMD EPYC).", "Together these used 14 vCPU-hours."]}}